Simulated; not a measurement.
{"formula": "SrCu2O2", "space_group": "I4_1/amd", "property": "point defect", "of": {"defect": "Co on Cu's site"}, "method": {"name": "DD-RSH-CAM supercell at one k-point, with the atoms held where r²SCAN left them after a search in PBEsol, and corrected for its size", "program": "VASP 6.6.1, with our DFT code for the band gap and the permittivities, and pydefect 0.10.1 for the correction", "known_error": "Only four levels of V to Ni in semiconductors were checked, which were 0.5 eV from measured ones on average and up to 1.2."}, "notes": ["Charges from +4 to −4 were calculated, in a supercell of 50 atoms whose images lie 9.8 Å apart. There, at one mean-value k-point, away from Γ, VASP relaxed 39 defect structures with PBEsol, and then, with r²SCAN, the best at each charge that the defect held. A relaxation stops, often at its first step in the second functional, once it is predicted to gain under 4 meV more in the first or 8 meV in the second, and that gain is counted. One that runs out of steps may have up to 50 meV left. The size correction (after Kumagai and Oba) uses a static permittivity of 8.8 to 15.9 by axis.", "Only the nearest neighbours are listed, so longer bonds may be left out.", "The remaining notes are on the crystal's structure and ground state.", "r²SCAN binds monovalent Cu in oxides too weakly against divalent Cu and the metal, by about 0.1 eV for each Cu atom in our test against measurement. So it makes Cu₂O unstable against CuO and Cu, though the real one is stable.", "r²SCAN puts Cu's and Ag's filled d levels too high, so such a compound's gap is typically 0.8 to 1.5 eV too narrow, and can close."], "caution": "Some of these results are doubtful; see the notes after them.", "structure": {"origin_choice": 2, "cell": {"a": 5.459, "c": 9.795}, "sites": [["Sr", "4a", 0, 0.75, 0.125], ["Cu", "8d", 0, 0, 0.5], ["O", "8e", 0, 0.25, 0.1251]], "relaxed_in": "r²SCAN", "starting_structure": "a calculated one from the Materials Project"}, "values": {"host_band_gap_eV": 4.19, "stable_charges": null, "transition_levels": [{"charges": "+1/0", "above_valence_band_eV": null, "below_conduction_band_eV": null}]}, "ground_state": {"method": "r²SCAN", "program": "our DFT code", "energy_above_hull_meV_per_atom": 29, "magnetic_order": "none"}, "notes_on_the_results": {"notes": ["VASP then ran DD-RSH-CAM on seven of the defect's structures and on the perfect cell, with the atoms held. Those are the states that were stable in r²SCAN or might become so, and the hybrid hasn't tested any other charge. The valence-band top is the perfect cell's highest level, moved by r²SCAN's step from its k-point to the true top, and the gap of 4.2 eV is DD-RSH-CAM's by our DFT code. DD-RSH-CAM's share of exact exchange falls from 100% at short range to 18% at long range, which is the inverse of the crystal's electronic permittivity, and is half way between at 0.4 Å. In our tests DD-RSH-CAM gives Cu₂O its measured gap, but makes those of CuCl, CuBr and CuI 0.5 to 0.8 eV too wide.", "The study in r²SCAN has these doubts. At a charge of 0 the search missed a lower structure, that of the next charge, so its energy and levels aren't settled. That charge may be the lowest in mid-gap, so the energy there isn't settled. The hybrid ran only on its structures, so a level beside a charge of 0 isn't settled here either.", "As the Fermi level rises through the gap, the defect's charge seems to go from +1 to 0. (+1/0) isn't settled, and came out 2.20 eV above the valence-band top and 1.99 eV below the conduction-band bottom. No negative state was found to be stable in the gap.", "Counting from the valence-band top, the study from r²SCAN's energies, in HSE06's gap of 3.2 eV, has (+1/0) at 1.31 eV; (0/−1) at 2.92 eV. That puts (+1/0) 1.88 eV and (0/−1) 0.27 eV below HSE06's conduction-band bottom. Not all of that study's levels are settled.", "At a charge of +1, with three unpaired electrons and 80% of the atoms' spin on one Co, it has 2 O at 1.80 Å, where Cu had 2 O at 1.83 Å. At a charge of 0, with two unpaired electrons and 86% of the atoms' spin on one Co, it has 2 O at 1.80 Å, where Cu had 2 O at 1.83 Å.", "At a charge of −4 at least one starting structure didn't settle, or rearranged the whole cell, and is left out. Where Co has a partly filled d or f shell, its levels are less sure, since its structures and spins are r²SCAN's, and a hybrid too can misplace such a shell."]}, "run_times": {"this_property": ["Our DFT code, r²SCAN DFPT permittivity and Born charges with their ground state (10 atoms, 5×5×5 k-mesh, further k-points of its own for the field's response): 13 s on 16 vCPUs (AMD EPYC).", "Our DFT code, RPA@r²SCAN dielectric matrix at one q-point with its ground state (10 atoms, 4 k-points, 1,310 empty bands, 150 eV screening cutoff): 11 s on 16 vCPUs (AMD EPYC).", "Our DFT code, DD-RSH-CAM single point (10 atoms, 75 k-points): 26 s on 16 vCPUs (AMD EPYC).", "Our DFT code, r²SCAN single point (10 atoms, 75 k-points): 5 s on 4 vCPUs (Intel Xeon Platinum 8488C).", "Our DFT code, HSE06 single point (10 atoms, 75 k-points): 12 s on 16 vCPUs (AMD EPYC).", "Our DFT code, r²SCAN single point with band energies (10 atoms, 147 k-points, bands at 4 k-points): 7 s on 4 vCPUs (AMD EPYC).", "Our DFT code, r²SCAN DFPT Γ-point phonons, permittivity and Born charges with their ground state (10 atoms, 5×5×5 k-mesh, further k-points of its own for the field's response): 24 s on 16 vCPUs (AMD EPYC).", "pydefect, finite-size charge corrections, 50 runs: 2 to 3 s each on 4 vCPUs, summing to 2.1 min.", "Its runs, timed or not, include those on the perfect crystal, and the semilocal search for the defect's structures."]}}